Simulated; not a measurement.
{"formula": "YTi6Ge4", "space_group": "R-3m", "property": "magnetic ordering temperature, exchange couplings and magnons", "method": {"name": "r²SCAN linear response, with a classical Monte Carlo", "program": "The DFT code and UppASD 6.0.2"}, "notes": ["The spins are turned slightly, with all the electrons free to relax, and the energy is mapped on E = −Σ J e·e over pairs of unit vectors, so a positive J favours parallel spins.", "The Curie–Weiss temperature is much rougher than an ordering temperature, and can have the wrong sign where couplings compete.", "A coupling's neighbours are the number of such pairs that an atom of its first site has, on average.", "The remaining notes are on the crystal's structure and ground state.", "r²SCAN can give a metal moments that are too large, or that the real one lacks, and can choose the wrong order."], "caution": "Some of these results are doubtful; see the notes after them.", "values": {"curie_temperature_K": 258, "mean_field_temperature_K": 383, "curie_weiss_temperature_K": 383, "model_keeps_the_order": true, "magnon_bandwidth_meV": 389, "mean_spins_with_what_they_induce_μB": {"Ti": 1.03}, "chief_couplings": [{"pair": "Ti–Ti", "distance_Å": 2.75, "neighbours": 2, "J_meV": 18.9}, {"pair": "Ti–Ti", "distance_Å": 2.83, "neighbours": 2, "J_meV": 15.3}, {"pair": "Ti–Ti", "distance_Å": 3.16, "neighbours": 2, "J_meV": 6.1}, {"pair": "Ti–Ti", "distance_Å": 4.19, "neighbours": 1, "J_meV": 1.6}, {"pair": "Ti–Ti", "distance_Å": 4.38, "neighbours": 1, "J_meV": 8.0}, {"pair": "Ti–Ti", "distance_Å": 4.84, "neighbours": 4, "J_meV": 4.9}, {"pair": "Ti–Ti", "distance_Å": 5.19, "neighbours": 4, "J_meV": 5.2}, {"pair": "Ti–Ti", "distance_Å": 5.58, "neighbours": 4, "J_meV": -6.4}, {"pair": "Ti–Ti", "distance_Å": 5.58, "neighbours": 2, "J_meV": -3.4}]}, "structure": {"cell": {"a": 5.583, "c": 21.337}, "sites": [["Y", "3a", 0, 0, 0], ["Ti", "18h", 0.1644, 0.8356, 0.4359], ["Ge", "6c", 0, 0, 0.1298], ["Ge", "6c", 0, 0, 0.3328]], "relaxed_in": "r²SCAN", "starting_structure": "a calculated one from the Open Quantum Materials Database"}, "ground_state": {"method": "r²SCAN", "program": "dft", "energy_above_hull_meV_per_atom": 100, "magnetic_order": "ferromagnetic"}, "notes_on_the_results": {"notes": ["In this calculation it is a metal.", "All of one atom's couplings add up to: Ti +99.0 meV. The model fades them out between 12 and 24 Å, and each sum is of the faded ones, though the chief couplings are given whole.", "In the model this order is stable against every small turn, so no spiral, canting or other order lies lower.", "Moments this small change their size as they turn, which the model leaves out, so the temperatures may be wrong by a factor of two or more. Couplings that oppose this order cancel 49% of those that favour it. The Monte Carlo's figure is sensitive to errors in that share.", "The magnons are from linear spin-wave theory without anisotropy, and the stiffness D of ħω = Dq² is 278 meV Å², the geometric mean of three principal values that run from 190 to 590. That is an exchange stiffness A of 3.6 pJ/m. But the long waves depend too much on distant couplings for that to be given as a value. The higher magnons would be broadened by the electrons' spin flips. The model holds these small moments at a fixed size, so its magnons may be far off.", "The response is on a k-mesh of 675 points, with a smearing of 0.1 eV.", "A metal's distant couplings converge slowly. In our test on 142 metals of up to 16 atoms, by the force theorem, a k-mesh 1.5 times as fine, with the couplings faded out by 36 Å, changed the mean-field temperature by a median 1%. It changed those stiffnesses and magnon speeds that we would give as values by a median 3%, and one in ten by over 14%, and it reversed the order's stability against small turns in 9 of the metals."]}, "run_times": {"this_property": ["r²SCAN single point (11 atoms, 108 k-points, spin-polarised, light settings): 16 s on 4 vCPUs (Intel Xeon).", "r²SCAN single point with exchange couplings (11 atoms, 675 k-points, spin-polarised): 7.0 min on 16 vCPUs (Intel Xeon).", "UppASD, classical Heisenberg Monte Carlo temperature scan with the model's ground state and spin waves (6 spins and 5,400 couplings per cell, supercells of some thousands of spins): 7.2 min on 4 vCPUs (AMD EPYC).", "Together these used 2.4 vCPU-hours."]}}